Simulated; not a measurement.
{"formula": "GdAu", "space_group": "Cmcm", "property": "electric field gradients and quadrupole couplings", "method": {"name": "r²SCAN", "program": "dft", "known_error": "These runs use the DFT code's usual PAW data, as the ground state did."}, "notes": ["The gradients are for atoms at rest. Vzz is the tensor's principal value of largest size. A coupling is the size of eQVzz/h, for the isotope's tabulated quadrupole moment Q (Stone, IAEA, INDC(NDS)-0833, 2021).", "Spin–orbit coupling is left out, which can move the gradients at and beside Gd and Au. In our tests it moved some heavy elements' by next to nothing, and Bi's in Bi₂Se₃ by over half.", "The gradient at Gd is less sure than the known error says: in our tests on three metals, Gd's was 0.4 to 1.6 times the measured one.", "The gradients are those of the magnetic state, whose order, uneven filling of the orbitals or slight distortion can give a site a gradient or an asymmetry that the structure's symmetry forbids. Where it makes a site's atoms differ, the largest is given. An NQR line leaves out the hyperfine field of that order, which would split it.", "The remaining notes are on the crystal's structure and ground state.", "r²SCAN can choose the wrong magnetic order in a metal."], "caution": "Some of these results are doubtful; see the notes after them.", "values": {"sites": {"Gd": {"Vzz_1e21_V_per_m2": 3.01, "asymmetry": 0.93, "isotope": "155Gd", "quadrupole_coupling_size_MHz": 92.4, "highest_NQR_line_MHz": 52.5}, "Au": {"Vzz_1e21_V_per_m2": 19.0, "asymmetry": 0.15, "Vzz_axis": "along a", "isotope": "197Au", "quadrupole_coupling_size_MHz": 251, "highest_NQR_line_MHz": 126}}}, "structure": {"cell": {"a": 3.795, "b": 11.088, "c": 4.653}, "sites": [["Gd", "4c", 0, 0.1381, 0.25], ["Au", "4c", 0, 0.4113, 0.25]], "relaxed_in": "r²SCAN", "starting_structure": "a calculated one from the Open Quantum Materials Database"}, "ground_state": {"method": "r²SCAN", "program": "dft", "energy_above_hull_meV_per_atom": 0, "magnetic_order": "antiferromagnetic"}, "notes_on_the_results": {"notes": ["By Löwdin's projections in the DFT code, Au's d orbitals hold 9.56 electrons, and dxy + dx²−y² − (dxz + dyz)/2 − dz² is −0.02, with z along the axis of Vzz. These counts move charge from anions to cations, so they compare only between sites with like neighbours, and to about 0.03 electron. A positive imbalance makes Vzz more positive, but uneven p orbitals, which aren't counted, often outweigh it.", "The gradient at Au is less sure than the known error says. Those of linear gold(I) were 11 to 38% too small, and those of square-planar gold(III) up to 1.9 mm/s off, most of all where the measured one is near zero.", "At Gd, a coarser mesh of k-points may change the gradient by up to a quarter, or by 0.04 × 10²¹ V/m² where it is small.", "Where the asymmetry is near 1, Vzz's sign and axis say little."]}, "run_times": {"this_property": ["r²SCAN single point with electric field gradients (4 atoms, 9,996 k-points, spin-polarised): 4.0 min on 16 vCPUs (Intel Xeon).", "r²SCAN single point with electric field gradients on a coarser k-mesh as a check (4 atoms, 4,320 k-points, spin-polarised): 2.7 min on 16 vCPUs (Intel Xeon).", "r²SCAN single point (4 atoms, 2,160 k-points, spin-polarised): 64 s on 16 vCPUs (AMD EPYC).", "Together these used 2.1 vCPU-hours."]}}